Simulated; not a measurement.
{"formula": "UAuGe", "space_group": "P6_3/mmc", "property": "relaxed structure and formation energy", "method": {"name": "r²SCAN", "program": "our DFT code", "known_error": "On compounds of Pa to Cm in our tests, with or without rVV10, it missed over 50 measured formation enthalpies by 0.07 to 0.08 eV per atom and 147 volumes by 2.2% on average. Its competing phases and elements may have used any of our builds. Put on one zero, their energies agreed within 0.13 meV per atom in nine of ten, but about one magnetic run in fifty ended in another state."}, "notes": ["A learned potential took the relaxation's first steps, and DFT finished it. No distortion of lower symmetry was looked for, except any that an order of spins or orbitals brings, so the crystal may be unstable against one.", "The values with spin–orbit coupling rest on a further run, with no atom moved and the spins started along c. All the others leave it out. With Pa to Cm we haven't tested the coupling's effect on the formation energy against measurement, and it can differ much between functionals and between programs.", "The hull is built from a list of measured and predicted phases of these elements, in the same method. Most of those were relaxed by a learned potential and then loosely by DFT, which in a few left the potential's cell as it was.", "In our tests the cohesive energies of 22 transition metals missed by 0.4 eV per atom on average, and a compound carries its elements' errors in proportion.", "In our tests the cohesive energies of Th to Cm missed by up to 1 eV per atom.", "The states at the Fermi level are averaged over about 0.1 eV.", "A label such as U1 counts that element's sites, in the structure's order.", "The formation energy is relative to α-U, fcc Au and diamond Ge.", "A partly filled 5f shell has several states in r²SCAN, and a calculation can end in one that is up to 0.1 eV per atom above the lowest, with another gap and another ranking of the magnetic orders. In our tests, r²SCAN's volumes for metals with moments on uranium ran from 4% too small to 7% too large.", "The moments on uranium are the spins alone, without the orbital moment, which opposes the spin and is usually as large or larger. The real moments on uranium, and their order, may be quite different, and in many such metals they vanish.", "Uranium has no stable isotope, so this crystal is radioactive.", "DFT can miss strong correlation in the 5f bands of uranium, so the real states at the Fermi level may be quite different.", "r²SCAN can give a metal moments that are too large, or that the real one lacks, and can choose the wrong order."], "caution": "Some of these results are doubtful; see the notes after them.", "structure": {"cell": {"a": 4.408, "c": 15.803}, "sites": [["U", "2a", 0, 0, 0], ["U", "2b", 0, 0, 0.25], ["Au", "4f", "1/3", "2/3", 0.1407], ["Ge", "4f", "1/3", "2/3", 0.6119]], "relaxed_in": "r²SCAN", "before_relaxation": {"source": "a measured one from the Crystallography Open Database", "space_group": "P6_3/mmc", "cell": {"a": 4.353, "c": 15.474}, "sites": [["U", "2a", 0, 0, 0], ["U", "2b", 0, 0, 0.25], ["Au", "4f", "1/3", "2/3", 0.1444], ["Ge", "4f", "1/3", "2/3", 0.6107]]}}, "values": {"formation_energy_eV_per_atom": -0.487, "energy_above_hull_meV_per_atom": 0, "cohesive_energy_eV_per_atom": 4.74, "band_gap_eV": 0.0, "states_at_fermi_level_per_eV_per_atom": 0.88, "unenhanced_sommerfeld_coefficient_mJ_per_K2_per_mol_of_atoms": 2.08, "density_g_per_cm3": 12.68, "volume_Å3_per_atom": 22.16, "magnetic_order": "antiferromagnetic", "kind_of_order_is_decided_in_this_method": true, "net_moment_μB_per_formula_unit": 0.0, "formation_energy_with_spin_orbit_eV_per_atom": -0.501, "band_gap_with_spin_orbit_eV": 0.0, "states_at_fermi_level_with_spin_orbit_per_eV_per_atom": 0.93, "dimensions_of_bonding": 3, "is_polar": false, "nearest_neighbours_Å": {"Au–Ge": 2.59, "U–Au": 3.08, "U–Ge": 3.1}, "neighbours": {"U1": "6 Ge at 3.10 Å and 6 Au at 3.38 Å", "U2": "6 Au at 3.08 Å and 6 Ge at 3.35 Å", "Au": "3 Ge at 2.59 Å and 6 U (3 at 3.08 and 3 at 3.38 Å)", "Ge": "3 Au at 2.59 Å and 6 U (3 at 3.10 and 3 at 3.35 Å)"}, "shortest_distances_of_other_pairs_Å": {"Au–Au": 3.45, "U–U": 3.95}, "lowest_mixture_of_other_formulas": [{"formula": "UAu2", "space_group": "P6/mmm", "share_of_atoms": 0.5, "formation_energy_eV_per_atom": -0.482, "structure_is_from": "the Materials Project"}, {"formula": "UGe2", "space_group": "Cmmm", "share_of_atoms": 0.5, "formation_energy_eV_per_atom": -0.398, "structure_is_from": "the Materials Project"}], "energy_above_that_mixture_meV_per_atom": -46}, "measured": ["Measured at an unlisted temperature: a = 4.353 Å and c = 15.474 Å (Gibson et al., Journal of Physics Condensed Matter, 2001; COD 1510170). The relaxed volume is 4.7% larger. In the measured cell, the relaxed fractional coordinates put every atom within 0.06 Å of its measured place.", "Measured: volume 21.16 Å³/atom (diffraction)."], "repeats": [{"of": "relaxation and ground state", "report": ["VASP relaxed UAuGe again in r²SCAN, from our DFT code's structure but with its own starting spins, with VASP's own PAW files and energies of the elements. Our DFT code's values are in brackets.", "It has space group P6_3/mmc, with a = 4.379 Å (4.408 Å), c = 15.845 Å (15.803 Å), and no atom shifted by more than 0.057 Å within the cell.", "Formation energy: −0.489 eV per atom (−0.487).", "Volume: 21.93 Å³ per atom (22.16).", "Net moment: 0.00 μB per formula unit (0.00).", "Largest site moment: 2.49 μB (2.56).", "Magnetism: antiferromagnetic, with no net moment. Spins are parallel out to 3.96 Å, and opposed in 2/3 of the U1–U1 pairs at 4.38 Å and in 2/3 of the U2–U2 pairs at 4.38 Å. The spins form alternating (100) layers, 3.8 Å apart. The moments within atomic spheres, whose radii are about 0.4 of each atom's shortest bond and so grow with it, are U1 ±2.49, U2 ±2.43 μB.", "This is the lowest state found from seven collinear starts. On the structure relaxed from parallel spins, rougher runs with fewer k-points give the states these energies in meV per U, by the share of pairs that are opposed: this order (none of U1–U2 at 3.96 Å and 2/3 of U1–U1 at 4.38 Å), −102; all of U1–U2 at 3.96 Å and 2/3 of U1–U1 at 4.38 Å, −42; half of U1–U2 at 3.96 Å and 2/3 of U1–U1 at 4.38 Å, −36; parallel, 0. With the full k-points, this state lies 105 meV per U below parallel spins. Relaxing this state failed or led to another, so its structure is not its own minimum. The list leaves out further states, from +1.0 up.", "The fillings of the 5f orbitals in these states weren't compared, so some of the difference between them may not be a coupling of the spins. A test from parallel spins can end in the filling that they have here, and so can't rule that out.", "VASP gave no result for the bands, so that hasn't been repeated."], "run_times": {"this_calculation": ["The learned potential PET-OMat, finite-difference Hessian to precondition DFT's relaxation, 5 runs: from 7 s to 12 s (both of those: 24 atoms) on 4 vCPUs (AMD EPYC), summing to 48 s."]}}], "notes_on_the_results": {"notes": ["Learned potentials relaxed some other structures of this formula and put them higher, and DFT didn't calculate them, so one may still be lower.", "In its magnetic order, a distortion strains the crystal by up to 0.2% and shifts atoms by up to 0.02 Å, which is averaged out in the structure that is given."]}, "run_times": {"relaxation_and_ground_state": ["Our DFT code, r²SCAN single point, 4 runs (12 atoms, spin-polarised): from 83 s (50 k-points) to 2.0 min (243 k-points, light settings) on 4 vCPUs (AMD EPYC), summing to 7.0 min.", "Our DFT code, r²SCAN single point, 8 runs (spin-polarised): from 70 s (12 atoms, 484 k-points) to 3.6 min (24 atoms, 150 k-points, light settings) on 16 vCPUs (AMD EPYC), summing to 19 min.", "Our DFT code, r²SCAN single point, 2 runs (24 atoms, spin-polarised): 7.8 min (150 k-points, light settings) and 12 min (180 k-points) on 32 vCPUs (AMD EPYC).", "Our DFT code, r²SCAN relaxation, 5 runs (spin-polarised): from 1.8 min (12 atoms, 243 k-points, 5 steps) to 23 min (24 atoms, 80 k-points, 6 steps) on 16 vCPUs (AMD EPYC), summing to 59 min.", "Our DFT code, r²SCAN relaxation (24 atoms, 180 k-points, spin-polarised, 8 steps): 96 min on 32 vCPUs (AMD EPYC).", "Our DFT code, r²SCAN single point (12 atoms, 243 k-points, light settings): 16 s on 4 vCPUs (AMD EPYC).", "Our DFT code, r²SCAN single point (24 atoms, 150 k-points, spin-polarised, light settings): 94 s on 16 vCPUs (AMD EPYC).", "Our DFT code, r²SCAN relaxation, with its SCF unconverged, 2 runs (24 atoms, spin-polarised): 3.1 min (80 k-points) and 10 min (180 k-points) on 16 vCPUs (AMD EPYC).", "Our DFT code, r²SCAN single point, with its SCF unconverged (24 atoms, 180 k-points, spin-polarised): 9.9 min on 16 vCPUs (AMD EPYC).", "Our DFT code, r²SCAN single point with band energies, 2 runs (24 atoms, 180 k-points, bands at 114 k-points, spin-polarised): 8.3 to 8.6 min each on 32 vCPUs (AMD EPYC).", "Our DFT code, r²SCAN single point with band energies (24 atoms, 180 k-points, bands at 114 k-points, spin-polarised): 5.5 min on 16 vCPUs (AMD EPYC).", "Our DFT code, r²SCAN single point with density of states (24 atoms, 32 k-points, 256-point k-mesh for the density of states, spin-polarised): 1.9 min on 16 vCPUs (AMD EPYC).", "Our DFT code, r²SCAN+SOC single point with density of states (24 atoms, 32 k-points, 256-point k-mesh for the density of states): 44 min on 16 vCPUs (AMD EPYC).", "Together these used 112 vCPU-hours."]}}